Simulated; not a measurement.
{"formula": "ReTc2N", "space_group": "P-6m2", "property": "optical response and colour of a metal", "method": {"name": "r²SCAN", "program": "dft", "known_error": "In our tests on 21 metals, its reflectance near 633 nm missed the measured one by 4 percentage points in the median, but by 19 to 28 in copper, TiN and AuAl₂, and in an earlier test by 38 in VN."}, "notes": ["The spectrum is that of independent particles, without local fields or spin–orbit coupling. The free electrons' damping isn't calculated, but taken as 0.1 eV. The transitions between bands are smeared by 0.1 eV, and their lifetimes, which would smooth peaks and dips, are left out.", "A reflectance is a flat surface's at normal incidence, and the colour is that of its mirror reflection in daylight. They and ε are means over polarisations. The film is free-standing and has that mean ε, and the sunlight is AM1.5G. The sphere is far smaller than the wavelength, and a value for a range is a mean over photon energy. The dip is the lowest clear local minimum from 390 to 750 nm, and its place is only rough.", "The lowest plasmon is taken as the first energy at which ε₁ rises through zero with an ε₂ under 2, or under 5 if that zero is sharp. The strongest peak of energy loss can lie far higher. Over 8 eV ε₁ often grazes zero, so the plasmon can be many eV wide, and another zero could have counted. Its energy hasn't been tested against measurement."], "values": {"unscreened_plasma_energy_of_free_electrons_eV": 5.99, "least_unscreened_plasma_energy_over_polarisations_eV": 5.29, "polarisation_of_plasmon_and_onset": "along c", "lowest_plasmon_eV": 15.08, "interband_onset_eV": null, "reflectance_percent": {"450 nm": 57, "550 nm": 56, "633 nm": 55, "650 nm": 54}, "permittivity_at_633_nm": {"ε1": 24, "ε2": 27}, "dip_in_reflectance": {"wavelength_nm": 720, "reflectance_percent": 51}, "interband_ε2": {"0.5 eV": 16, "0.75 eV": 19, "1 eV": 24, "1.25 eV": 25, "1.5 eV": 19, "2 eV": 30, "3 eV": 32, "5 eV": 16}, "colour_CIELAB": {"L*": 79, "a*": 1, "b*": 0, "C*": 1}, "sunlight_absorbed_by_an_opaque_piece_percent": 43, "daylight_through_a_10_nm_film_percent": 14, "width_of_hyperbolic_range_eV": 0.0, "absorption_of_a_small_sphere_in_water_um2_per_um3": {"400 to 700 nm": 6.7, "700 to 1350 nm": 4.0}, "mean_interband_ε2_from_800_to_2500_nm": 21}, "structure": {"cell": {"a": 2.802, "c": 7.061}, "sites": [["Re", "1a", 0, 0, 0], ["Tc", "2h", "1/3", "2/3", 0.3043], ["N", "1b", 0, 0, 0.5]], "relaxed_in": "r²SCAN", "starting_structure": "a calculated one from the Open Quantum Materials Database"}, "ground_state": {"method": "r²SCAN", "program": "dft", "energy_above_hull_meV_per_atom": 0, "magnetic_order": "none"}, "notes_on_the_results": {"notes": ["The free electrons' plasma energy is 5.99 eV (5.3 across c and 7.2 along c). The plasmon is given for light polarised along c, where the crystal conducts best. That polarisation's ε₁ first rises through zero at 1.72 eV, but with an ε₂ of 22 that is too damped to count as a plasmon. The lowest zero that is sharp, or has little loss, is the plasmon at 15.08 eV.", "Up to 8 eV, the mean ε₂ of the transitions between bands has local peaks of 27 at 1.1 eV, 32 at 2.1 eV and 32 at 3.0 eV. For light polarised along c, the ε₂ of the transitions between bands is already over 1 at 0.3 eV, the lowest energy that is looked at, so no onset is given. A clear window, in which it stays under 1 just above the plasmon, is looked for only where the plasmon lies under 5 eV.", "At 633 nm, depending on the polarisation, it reflects 57% across c and 51% along c, a contrast of 6 points.", "Between 0.5 and 5 eV, a small sphere of it in water absorbs with its most prominent peak at 0.85 eV, where its cross-section for each volume is 4.2 μm² per μm³ and ε is −1.6 + 16i for the polarisation that absorbs most. By 5 eV that cross-section has risen further, to 30. The sphere's plasmon needs ε₁ near −3.5 and a small ε₂.", "From 0.87 eV to 1.72 eV, ε₁ is negative for one polarisation and positive for another, and that is the widest of several such stretches. But to count as hyperbolic it has to be larger in size than ε₂ in both, and no such range is 0.05 eV wide. Within that stretch it comes nearest at 0.95 eV, where ε is 9.0 + 18i across c and −20 + 41i along c."]}, "run_times": {"this_property": ["r²SCAN single point with independent-particle optics (4 atoms, 1,350 k-points, 61 bands, k·p interpolation between the k-points): 50 s on 4 vCPUs (Intel Xeon)."]}}